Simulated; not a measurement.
{"formula": "ZrNbCo2", "space_group": "P2_1/m", "property": "surface energy and work function", "of": {"face": "(0 0 1)", "termination": "Zr, with Co at 0.89 Å beneath it as cut"}, "method": {"name": "r²SCAN on a slab", "program": "dft", "known_error": "In our r²SCAN tests on four faces of Fe and Ni, work functions were 0.25 to 1.0 eV too low, and Fe's mean surface energy matched measurement; other magnets' are untested."}, "notes": ["The slab was started in the crystal's magnetic order, and no other was tried at the face.", "The surface stress is rough: in our test on one face of a metal, it went from 0.8 to 1.9 N/m with the mesh and the thickness.", "The moments are sizes, for each element's outermost atoms, however deep those lie. Each is within a sphere whose radius is about 0.4 of its atom's shortest bond, so a change in that bond at the face changes the value by that alone.", "The cut breaks 28.9 Zr–Co (2.69 to 2.82 Å), 19.3 Zr–Zr (3.37 to 3.41 Å) and 9.6 Zr–Nb (3.13 Å) bonds per nm², for the two new faces together.", "The slab is bare and stoichiometric. A learned potential (PET-OMat) chose its cut and starting positions, from which r²SCAN relaxed it. A reconstruction may have been missed, and no other thickness was tried.", "The remaining notes are on the crystal's structure and ground state.", "r²SCAN puts the magnetic metals Cr, Fe and Co too low in energy beside many of their compounds, so one that has been made can seem unstable, most of all where that element is among its competing phases.", "r²SCAN can give a metal moments that are too large, or that the real one lacks, and can choose the wrong order."], "structure": {"cell": {"a": 5.132, "b": 4.045, "c": 6.229, "beta": 108.56}, "sites": [["Zr", "2e", 0.2181, 0.25, 0.4246], ["Nb", "2e", 0.2244, 0.25, 0.9289], ["Co", "2e", 0.6681, 0.25, 0.2746], ["Co", "2e", 0.6836, 0.25, 0.8176]], "relaxed_in": "r²SCAN", "starting_structure": "a calculated one from the Alexandria database", "slab": {"atoms": 16, "thickness_A": 11.8, "surface_cell": {"a": 4.05, "b": 5.13, "gamma": 90.0}}}, "values": {"surface_energy_J_per_m2": 2.2, "work_function_eV": 2.7, "tensile_surface_stress_averaged_over_directions_N_per_m": 2.0, "outer_atoms_move_out_from_slab_middle_A": {"Zr": -0.2}, "moment_within_spheres_of_topmost_atoms_μB": {"Co": 1.05}, "their_moment_within_spheres_in_the_crystal_μB": {"Co": 0.88}}, "ground_state": {"method": "r²SCAN", "program": "dft", "energy_above_hull_meV_per_atom": 77, "magnetic_order": "antiferromagnetic"}, "run_times": {"this_property": ["The learned potential PET-OMat, first guess at the structure, which DFT may not use (8 atoms): 11 s on 4 vCPUs (AMD EPYC).", "The learned potential PET-OMat, screening and relaxations of candidate slabs, 3 runs (at most 96 atoms): from 42 s (1 face) to 1.8 min (15 faces) on 16 vCPUs, summing to 3.3 min.", "r²SCAN relaxation in a fixed cell, 3 runs (spin-polarised, cell with vacuum): from 98 s (16 atoms, 72 k-points, 5 steps) to 3.5 min (24 atoms, 54 k-points, 6 steps) on 16 vCPUs (Intel Xeon), summing to 7.7 min.", "r²SCAN single point, 6 runs (spin-polarised): from 86 s (8 atoms, 1,890 k-points) to 3.4 min (24 atoms, 126 k-points, cell with vacuum) on 16 vCPUs (Intel Xeon), summing to 14 min.", "Together these used 6.7 vCPU-hours.", "These runs were for 3 cuts of its faces together."]}}